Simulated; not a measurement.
{"formula": "Ba8H2As4O", "space_group": "I4/mmm", "property": "refractive index and optical absorption", "method": {"name": "r²SCAN+rVV10 by independent particles, moved to HSE06's gap, without excitons, local fields, phonons or spin–orbit coupling", "program": "dft", "known_error": "In our tests on 54 crystals with direct gaps over 1.2 eV, it missed the refractive index measured below the gap by 3% on average, while Abbe numbers were about a quarter too high, and absorption near the edge was often only half the measured."}, "notes": ["The onsets share the error of HSE06's gap. In our tests on 150 semiconductors to which it gave 1 to 4 eV, HSE06 missed the measured gap by 0.3 eV on average, and was up to about 1 eV too narrow in ionic ones.", "Coordinates of k are in the reciprocal axes of the conventional cell."], "caution": "Some of these results are doubtful; see the notes after them.", "structure": {"cell": {"a": 5.051, "c": 35.839}, "sites": [["Ba", "4c", 0, 0.5, 0], ["Ba", "4d", 0, 0.5, 0.25], ["Ba", "4e", 0, 0, 0.0862], ["Ba", "4e", 0, 0, 0.3432], ["H", "4e", 0, 0, 0.2718], ["As", "4e", 0, 0, 0.1799], ["As", "4e", 0, 0, 0.4341], ["O", "2a", 0, 0, 0]], "relaxed_in": "r²SCAN+rVV10", "starting_structure": "a calculated one, made by putting other elements into a structure from the Materials Project or the Crystallography Open Database and relaxing it with the learned potential PET-OMat"}, "values": {"refractive_index_at_long_wavelengths": 2.78, "electronic_permittivity": 7.71, "refractive_index_at_589_nm": 3.25, "refractive_index_at_589_nm_by_polarisation": {"across c": 3.18, "along c": 3.38}, "birefringence_at_long_wavelengths": 0.038, "birefringence_at_589_nm": 0.197, "abbe_number": null, "onset_of_direct_absorption_at_1_per_μm_eV": 1.25, "onset_above_band_gap_eV": 0.03, "onset_of_direct_absorption_at_10_per_μm_eV": 2.34, "direct_absorption_at_589_nm_per_μm": 7.0, "efficiency_of_an_ideal_solar_cell_0.5_μm_thick_by_direct_absorption_percent": 31.0}, "ground_state": {"method": "r²SCAN+rVV10", "program": "dft", "energy_above_hull_meV_per_atom": 18, "magnetic_order": "none"}, "notes_on_the_results": {"notes": ["Every transition is moved up by 0.30 eV, which makes the least direct gap 1.22 eV, as in HSE06. That is also its band gap.", "The transition across r²SCAN+rVV10's least direct gap, at the zone-boundary point k = (0, 0, 1), is allowed: its Kane energy 2|p|²/m is 1.97 eV, as a mean over polarisations (3.0 across c and 0.00 along c). That is summed over the 2 transitions within about 0.03 eV of the lowest.", "Some polarisation reaches 1 per μm at 1.24 eV, and at 1.79 eV all of them do, a spread of 0.55 eV. By axis, it is first reached at 1.24 eV across c and 1.79 eV along c.", "Up to 8 eV, the mean ε₂, smoothed by 0.1 eV, has peaks of 9.7 at 3.0 eV and 8.2 at 4.6 eV.", "Light of 589 nm lies above the direct gap, so the index there is the real part of a complex one, which we haven't tested and which can change fast with the wavelength. The mean index rises by 0.5354 from 656 to 486 nm, for an Abbe number of 4.2, which doesn't count, since the crystal absorbs at or near those wavelengths.", "Sunlight (AM1.5G) offers 38.9 mA/cm² above the band gap of 1.22 eV, of which a film 500 nm thick on a mirror, with no reflection at its front, absorbs 36.4. With only the radiative loss of a perfect absorber with that gap, a film's efficiency would be 31.0%.", "Spin–orbit coupling, which is left out, narrows the band gap by 0.08 eV, and may move the onsets by as much.", "The remaining notes are on the crystal's structure and ground state.", "At its size, the gap in r²SCAN+rVV10 is typically 20 to 40% too narrow, by our tests, and can be under half the real one."]}, "run_times": {"this_property": ["HSE06 single point with band energies (15 atoms, 49 k-points, bands at 3 k-points): 49 s on 16 vCPUs (Intel Xeon).", "r²SCAN+rVV10 single point with independent-particle optics (15 atoms, 81 k-points, 194 bands, k·p interpolation between the k-points): 2.2 min on 4 vCPUs (Intel Xeon).", "r²SCAN+rVV10 single point with independent-particle optics (15 atoms, 81 k-points, 1 k-point for the optics, 65 empty bands): 77 s on 4 vCPUs (Intel Xeon).", "Together these used 27 vCPU-minutes."]}}